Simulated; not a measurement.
{"formula": "Zn2In2O5", "space_group": "P6_3/mmc", "property": "dielectric response", "method": {"name": "r²SCAN perturbation theory, at 0 K", "program": "dft", "known_error": "In our tests against measurements, in r²SCAN, electronic permittivities of main-group and closed-shell compounds were typically 4% too high (65 crystals), and static ones under 20 were 4% off (85, mostly measured at room temperature)."}, "notes": ["In our tests on crystals that have gaps under 1.5 eV and no Pb or Bi, the electronic permittivity was up to 40% off.", "The indices and the reflectance, at normal incidence, hold well below the gap and above the vibrations, and the polarisability is by Clausius and Mossotti's relation. A single permittivity is a mean over directions, and the single index and the reflectance follow from the mean electronic permittivity. The principal indices are listed lowest first, and the birefringence is their spread.", "Tensors have x along a and y in the plane of a and b, and a Born tensor is that of the atom at its site's listed position, with a row for each direction of the field. An element's sites are numbered in the structure's order.", "The listed frequencies are harmonic, at Γ and transverse, with each degenerate set given once. Stability away from Γ wasn't calculated.", "The remaining notes are on the crystal's structure and ground state.", "The gap of an oxide of Zn, Cd, In or tetravalent Sn in r²SCAN is often half the real one."], "caution": "Some of these results are doubtful; see the notes after them.", "values": {"static_permittivity": 13.9, "electronic_permittivity": 4.46, "ionic_permittivity": 9.42, "refractive_index": 2.11, "principal_refractive_indices": [2.087, 2.124, 2.124], "birefringence": 0.037, "reflectance_below_the_gap": 0.128, "electronic_polarisability_Å3_per_formula_unit": 14.8, "static_permittivity_tensor": [[11.3, 0, 0], [0, 11.3, 0], [0, 0, 19.1]], "electronic_permittivity_tensor": [[4.51, 0, 0], [0, 4.51, 0], [0, 0, 4.36]], "born_charges_e": [{"site": "Zn", "mean": 2.21, "tensor": [[2.12, 0, 0], [0, 2.12, 0], [0, 0, 2.39]]}, {"site": "In1", "mean": 3.23, "tensor": [[3.63, 0, 0], [0, 3.63, 0], [0, 0, 2.43]]}, {"site": "In2", "mean": 3.02, "tensor": [[2.91, 0, 0], [0, 2.91, 0], [0, 0, 3.24]]}, {"site": "O1", "mean": -2.12, "tensor": [[-2.3, 0, 0], [0, -2.3, 0], [0, 0, -1.78]]}, {"site": "O2", "mean": -2.13, "tensor": [[-2.14, 0, 0], [0, -2.14, 0], [0, 0, -2.1]]}, {"site": "O3", "mean": -2.14, "tensor": [[-2.1, 0, 0], [0, -2.1, 0], [0, 0, -2.23]]}], "infrared_active_frequencies_cm-1": [59, 105, 114, 203, 247, 307, 338, 434, 573, 697], "permittivity_that_each_adds": [0.05, 0.04, 2.57, 1.53, 0.15, 3.91, 0.29, 0.64, 0.04, 0.21], "other_optical_frequencies_cm-1": [35, 41, 81, 83, 86, 87, 104, 187, 209, 231, 282, 307, 317, 318, 338, 346, 346, 514, 514, 532, 599, 614, 614, 697], "highest_polar_longitudinal_frequency_cm-1": 730}, "measured": ["Measured on Zn2In2O5 (phase not stated): refractive index 2.4 (film, approximate value)."], "structure": {"cell": {"a": 3.43, "c": 22.791}, "sites": [["Zn", "4f", "1/3", "2/3", 0.6307], ["In", "2a", 0, 0, 0], ["In", "2c", "1/3", "2/3", 0.25], ["O", "2d", "1/3", "2/3", 0.75], ["O", "4f", "1/3", "2/3", 0.1544], ["O", "4f", "1/3", "2/3", 0.5449]], "relaxed_in": "r²SCAN", "starting_structure": "a calculated one from the Materials Project"}, "ground_state": {"method": "r²SCAN", "program": "dft", "energy_above_hull_meV_per_atom": 97, "magnetic_order": "none"}, "notes_on_the_results": {"notes": ["The least direct gap is only 1.29 eV in r²SCAN, whose gaps are usually too narrow, so the electronic permittivity and the figures that grow with it may be too large. In our tests r²SCAN's ε∞ was 7% above measurement in GaAs, but 29% in Cu₂O, whose band edge has d states.", "Of the 9.42 that the ions add to the mean permittivity, 3.91 comes from the vibration at 307 cm⁻¹ (kinetic energy 81% O and 14% In), 2.57 from that at 114 cm⁻¹ (51% In and 43% O) and 1.53 from that at 203 cm⁻¹ (49% O and 42% In). The polar vibrations' mean frequency, weighted by what each adds and taken over inverse squares, is 181 cm⁻¹. That leaves out those under 114 cm⁻¹, which together add only 0.09.", "The lowest optical vibration's kinetic energy is 47% In, 38% Zn and 15% O, and the highest one's 89% O and 11% In.", "The structure's symmetry forbids piezoelectricity.", "The remaining notes are on the crystal's structure and ground state.", "The crystal's relaxation began in space group P6_3mc with 18 atoms in the primitive cell, and ended within 0.03 Å of the higher symmetry of space group P6_3/mmc."]}, "run_times": {"this_property": ["r²SCAN DFPT Γ-point phonons, permittivity and Born charges with their ground state (18 atoms, 162 k-points, further k-points of its own for the field's response): 84 s on 16 vCPUs (AMD EPYC)."]}}